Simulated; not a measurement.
{"formula": "RhCu4Zn", "space_group": "C2/m", "property": "optical response and colour of a metal", "method": {"name": "r²SCAN", "program": "dft", "known_error": "In our tests on 21 metals, its reflectance near 633 nm missed the measured one by 4 percentage points in the median, but by 19 to 28 in copper, TiN and AuAl₂, and in an earlier test by 38 in VN."}, "notes": ["The spectrum is that of independent particles, without local fields or spin–orbit coupling. The free electrons' damping isn't calculated, but taken as 0.1 eV. The transitions between bands are smeared by 0.1 eV, and their lifetimes, which would smooth peaks and dips, are left out.", "A reflectance is a flat surface's at normal incidence, and the colour is that of its mirror reflection in daylight. They and ε are means over polarisations. The film is free-standing and has that mean ε, and the sunlight is AM1.5G. The sphere is far smaller than the wavelength, and a value for a range is a mean over photon energy.", "r²SCAN puts the filled d bands of Cu too high, so any transitions from them begin too low, in a true metal by some tenths of an eV.", "The lowest plasmon is taken as the first energy at which ε₁ rises through zero with an ε₂ under 2, or under 5 if that zero is sharp."], "values": {"unscreened_plasma_energy_of_free_electrons_eV": 5.37, "least_unscreened_plasma_energy_over_polarisations_eV": 4.85, "polarisation_of_plasmon_and_onset": "in the direction in which the crystal conducts best", "lowest_plasmon_eV": null, "interband_onset_eV": null, "reflectance_percent": {"450 nm": 61, "550 nm": 64, "633 nm": 64, "650 nm": 63}, "permittivity_at_633_nm": {"ε1": -7.7, "ε2": 29}, "interband_ε2": {"0.5 eV": 34, "0.75 eV": 29, "1 eV": 33, "1.25 eV": 31, "1.5 eV": 29, "2 eV": 27, "3 eV": 11, "5 eV": 6.6}, "plasmonic_quality_−ε1/ε2_at_633_nm": 0.27, "colour_CIELAB": {"L*": 84, "a*": -1, "b*": 3, "C*": 3}, "sunlight_absorbed_by_an_opaque_piece_percent": 36, "daylight_through_a_10_nm_film_percent": 19, "width_of_hyperbolic_range_eV": 0.0, "absorption_of_a_small_sphere_in_water_um2_per_um3": {"400 to 700 nm": 15, "700 to 1350 nm": 4.6}, "mean_interband_ε2_from_800_to_2500_nm": 31}, "structure": {"cell": {"a": 7.994, "b": 3.741, "c": 5.103, "beta": 106.67}, "sites": [["Rh", "2a", 0, 0, 0], ["Cu", "4i", 0.3295, 0, 0.666], ["Cu", "4i", 0.3333, 0, 0.1694], ["Zn", "2c", 0, 0, 0.5]], "relaxed_in": "r²SCAN", "starting_structure": "a calculated one from the Alexandria database"}, "ground_state": {"method": "r²SCAN", "program": "dft", "energy_above_hull_meV_per_atom": 55, "magnetic_order": "none"}, "notes_on_the_results": {"notes": ["The free electrons' plasma energy is 5.37 eV (6.2 at 34° from c, 5.0 along b and 4.9 at 51° from a). The plasmon is given for light polarised in the direction in which the crystal conducts best. That polarisation's ε₁ first rises through zero at 10.94 eV, but with an ε₂ of 2.0 that is too damped to count as a plasmon. With such a loss a zero counts only if its width is under a fifth of its energy, and this one's width is more than that energy. That polarisation has no plasmon up to 24 eV.", "For light polarised in the direction in which the crystal conducts best, the ε₂ of the transitions between bands is already over 1 at 0.3 eV, the lowest energy that is looked at, so no onset is given.", "At 633 nm, depending on the polarisation, the reflectance runs from 61 to 68%, a contrast of 7 points.", "The absorption of a small sphere of it in water has no strong, clear peak between 0.5 and 5 eV, but rises to 67 μm² per μm³ by 5 eV. The sphere's plasmon needs ε₁ near −3.5 and a small ε₂.", "From 0.88 eV to 1.76 eV, ε₁ is negative for one polarisation and positive for another, and that is the widest of several such stretches. But to count as hyperbolic it has to be larger in size than ε₂ in both, and no such range is 0.05 eV wide. Within that stretch it comes nearest at 1.12 eV, where ε is −19 + 30i at 28° from a and 2.9 + 33i along b."]}, "run_times": {"this_property": ["r²SCAN single point with independent-particle optics (6 atoms, 972 k-points, 84 bands, k·p interpolation between the k-points): 1.8 min on 4 vCPUs (AMD EPYC)."]}}